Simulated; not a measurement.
{"material": "amorphous Bi₆₀La₂₅Nb₁₅ oxide", "family": "optical oxide films and glasses", "design": {"base": "Bi", "second": "Nb", "second_percent": 15, "third": "La", "third_percent": 25, "fourth": null, "fourth_percent": 0}, "nominal_atomic_percent": {"Bi": 22.64, "La": 9.43, "Nb": 5.66, "O": 62.26}, "method": "One cell of this glass, which learned potentials quenched from the melt and DFT then relaxed. One cell's values scatter about the glass's. Springs kept the hot anions from pairing. So fast a quench leaves more disorder than a real glass has, and the composition may really crystallise or unmix. VASP then calculated the cells in r²SCAN+rVV10 at one k-point, without spin. A cell counts as relaxed if no force is over 0.15 eV/Å. A learned potential proposes how the ions follow a strain or a field, and directions in which it slides are pinned. That can leave one cell's modulus a fifth too high. The moduli are Voigt's averages, an upper bound. Neighbours are counted within 1.32 times the cation's usual distance to its three nearest anions, and their means are over the cations. The mean bond length averages each kind of bond's median. The formation energy is from the elements' crystals and molecules, whose runs had their own cutoff and k-meshes, with no correction. ε∞ and the Born charges are plain r²SCAN's. ε∞ and the Born charges are from our DFT code, by perturbation theory on a 3×3×3 mesh, and the ions' part of κ from its r²SCAN+rVV10 forces at one k-point. For the charges and the ions' part, our DFT code first relaxed each cell's atoms and volume again, in r²SCAN+rVV10. ε∞, the other values and any relaxed structure shown are of the cells as VASP had relaxed them. The spectrum is VASP's r²SCAN+U, with a U of 3 eV on La's 4f shell, in Dudarev's form. It is of independent electrons on a 2×2×2 mesh, with the empty bands raised by HSE06's shift from r²SCAN+U's levels. Tauc's line is fitted where α is 30,000 to 200,000 per cm, and no gap is given where it ends well below the cells' lowest transitions. The index is at 633 nm, from our DFT code's ε∞, with that spectrum's dispersion.", "check_against_measurements": {"summary": "Against measurements on dense films and bulk glasses of oxides and oxynitrides, this method's mean error, and its root-mean-square error in a change, were: density 1% low and 5% (45 cases); Young's modulus 18% low and 21% (29 cases); index 1% high and 3% (34 cases); dielectric constant κ 3% low and 37% (76 cases); Tauc gap 13% low and 23% (31 cases, and 1 with no value). Over amorphous materials of all sorts, they were 1% high and 2% for 50 bond lengths, and 1% high and 13% for 53 coordination numbers. No formation energy or thermal conductivity was compared. Those cases had ε∞, the Born charges and the forces from VASP, so the index and κ with our DFT code's haven't been compared with measurements. Those cases had no U on La, so the Tauc gap and the index with it haven't been compared with measurements.", "properties": {"density": {"bar": "met", "least_change_taken_as_resolved": "12%"}, "Young's modulus": {"bar": "missed, with an error in a change of 21% (23% among films), against a bar of 11% and 64% for predicting no change", "least_change_taken_as_resolved": "26%"}, "refractive index": {"bar": "missed, with an error in a change of 4.1% among films, against a bar of 3.5% and 19% for predicting no change", "least_change_taken_as_resolved": "7%"}, "dielectric constant κ": {"bar": "missed, with an error in a change of 37% (45% among films), against a bar of 15% and 90% for predicting no change", "least_change_taken_as_resolved": "57%"}, "Tauc gap": {"bar": "missed, with an error in a change of 23%, against a bar of 9% and 39% for predicting no change", "least_change_taken_as_resolved": "26%"}, "mean bond length": {"bar": "missed, with an error in a change of 2.7% among films, against a bar of 2% and 22% for predicting no change", "least_change_taken_as_resolved": "4%"}, "mean coordination number": {"bar": "missed, with an error in a change of 13% (15% among films), against a bar of 10% and 69% for predicting no change", "least_change_taken_as_resolved": "17%"}}}, "atoms_in_the_cell": {"Bi": 23, "La": 10, "Nb": 5, "O": 62}, "density_g_per_cm3": 7.286, "youngs_modulus_gpa": null, "mean_coordination": 5.5, "mean_bond_length_angstrom": 2.298, "formation_energy_ev_per_atom": -2.209, "static_dielectric_constant": 23.942, "refractive_index": 2.26, "tauc_gap_ev": 3.203, "bulk_modulus_gpa": null, "shear_modulus_gpa": null, "electronic_dielectric_constant": 4.789, "hse06_gap_between_levels_at_gamma_ev": 3.451, "failures": [], "structure_from_the_learned_potential": {"cubic_cell_side_angstrom": 12.312, "positions_angstrom": {"Bi": [[0.488, 8.237, 4.954], [3.345, 4.604, 7.726], [5.049, 0.841, 2.777], [7.692, 5.95, 10.632], [10.091, 5.345, 1.492], [8.261, 0.028, 8.106], [8.21, 11.689, 1.083], [6.652, 6.725, 1.689], [2.153, 11.22, 3.723], [1.423, 7.519, 1.303], [11.088, 3.893, 5.019], [4.269, 3.794, 0.149], [6.104, 7.553, 7.57], [2.018, 3.959, 2.812], [0.931, 4.595, 10.731], [10.65, 10.674, 3.483], [3.939, 7.436, 4.77], [11.37, 1.757, 2.45], [9.788, 3.105, 11.078], [10.221, 8.439, 0.16], [11.998, 11.332, 9.942], [1.908, 1.178, 0.261], [6.158, 0.83, 11.123]], "La": [[6.951, 9.307, 4.112], [3.848, 6.999, 10.835], [2.893, 0.687, 9.109], [8.276, 0.758, 4.728], [7.244, 3.498, 7.859], [12.087, 12.139, 6.479], [4.457, 10.027, 0.896], [4.884, 11.674, 5.968], [2.24, 9.331, 7.899], [5.347, 3.903, 4.619]], "Nb": [[7.771, 2.768, 1.318], [7.975, 6.09, 4.701], [0.089, 7.847, 10.158], [2.341, 2.078, 5.775], [5.043, 10.173, 9.822]], "O": [[4.503, 8.442, 8.809], [8.685, 4.217, 9.634], [1.857, 3.403, 0.622], [10.284, 12.243, 2.122], [10.222, 2.16, 4.187], [6.998, 1.465, 9.084], [7.395, 4.533, 5.673], [1.638, 9.068, 3.422], [6.062, 6.158, 3.97], [2.015, 8.247, 9.881], [2.96, 3.86, 5.279], [2.759, 11.595, 1.743], [3.937, 11.255, 10.862], [6.082, 11.749, 0.645], [11.228, 7.122, 1.463], [7.105, 11.583, 6.347], [2.694, 0.377, 6.613], [4.124, 11.0, 8.194], [1.477, 6.275, 11.81], [3.172, 1.284, 4.181], [0.183, 11.955, 3.702], [5.343, 8.941, 11.236], [0.545, 2.003, 5.457], [0.639, 10.012, 6.006], [2.171, 7.658, 6.048], [10.466, 7.494, 10.668], [8.279, 4.082, 12.22], [10.874, 12.262, 8.474], [6.41, 5.826, 8.738], [7.569, 1.055, 2.322], [3.642, 1.78, 11.559], [0.058, 8.871, 11.833], [7.394, 3.906, 2.665], [2.317, 2.675, 7.712], [8.593, 6.839, 0.467], [5.836, 5.699, 11.664], [3.392, 7.972, 0.62], [11.862, 4.105, 3.111], [5.251, 11.216, 3.602], [4.897, 9.179, 5.551], [4.213, 3.708, 2.364], [1.246, 11.443, 8.558], [1.048, 0.803, 10.671], [9.755, 2.575, 1.335], [8.211, 7.251, 3.126], [7.916, 7.528, 5.822], [5.004, 3.432, 7.186], [2.137, 6.007, 2.739], [8.401, 10.831, 3.285], [6.092, 8.731, 2.067], [6.651, 11.046, 9.75], [9.741, 5.421, 4.457], [4.737, 6.403, 6.442], [0.242, 6.114, 9.372], [8.151, 1.123, 11.936], [10.184, 11.578, 5.281], [12.067, 9.158, 8.878], [11.03, 4.627, 11.961], [3.069, 4.76, 9.968], [5.937, 1.537, 4.628], [8.618, 1.715, 6.832], [6.034, 2.552, 0.433]]}}, "structure_relaxed_by_dft": {"cubic_cell_side_angstrom": 12.037, "positions_angstrom": {"Bi": [[0.321, 7.943, 4.76], [3.166, 4.599, 7.855], [4.936, 0.852, 2.674], [7.269, 5.451, 10.422], [9.891, 5.734, 1.153], [8.044, 11.828, 8.075], [8.213, 11.46, 1.2], [6.435, 6.714, 1.769], [2.249, 10.882, 4.011], [1.079, 7.812, 1.092], [11.028, 3.681, 5.408], [4.129, 3.837, 0.353], [5.916, 6.763, 7.19], [1.804, 4.588, 2.835], [0.793, 4.278, 10.764], [10.68, 10.458, 3.33], [3.759, 7.239, 4.347], [11.324, 1.891, 2.578], [9.505, 2.82, 10.894], [9.513, 8.394, 11.028], [11.786, 11.161, 10.102], [1.879, 0.909, 0.511], [5.857, 0.976, 11.151]], "La": [[6.753, 9.326, 4.398], [3.533, 6.798, 10.626], [2.905, 0.607, 9.015], [8.27, 0.709, 4.747], [6.833, 3.026, 7.481], [11.945, 11.879, 6.615], [4.49, 9.772, 0.775], [4.993, 0.12, 6.175], [2.407, 8.992, 7.424], [5.156, 3.933, 4.558]], "Nb": [[7.745, 2.876, 1.55], [8.088, 6.087, 4.616], [11.885, 7.314, 8.993], [2.363, 2.262, 5.87], [5.175, 9.671, 9.383]], "O": [[4.46, 7.991, 8.486], [7.956, 3.495, 9.546], [1.655, 2.915, 1.221], [10.223, 12.034, 1.936], [10.016, 2.232, 4.26], [6.067, 0.895, 8.271], [7.105, 4.974, 5.9], [1.692, 8.966, 3.234], [6.083, 6.568, 3.967], [1.735, 7.801, 9.353], [2.458, 3.99, 4.935], [3.29, 11.613, 1.973], [4.462, 11.067, 10.572], [5.943, 11.747, 0.858], [10.736, 7.63, 0.559], [7.212, 11.067, 6.225], [2.524, 0.4, 6.613], [4.126, 10.615, 7.996], [1.484, 5.906, 11.97], [3.617, 1.554, 4.524], [0.469, 11.772, 3.338], [5.194, 8.535, 10.949], [0.567, 1.899, 5.42], [0.936, 9.951, 5.65], [2.033, 7.228, 5.677], [9.977, 7.001, 9.547], [8.124, 4.162, 0.022], [10.584, 11.757, 8.511], [5.482, 5.143, 8.483], [7.568, 1.15, 2.423], [3.688, 1.541, 11.586], [11.542, 8.935, 10.188], [7.297, 3.993, 2.911], [1.929, 2.727, 7.75], [8.254, 6.776, 0.015], [5.446, 5.414, 11.534], [3.237, 7.816, 0.748], [11.902, 3.931, 3.509], [5.553, 11.371, 3.946], [4.49, 8.892, 5.381], [4.267, 4.374, 2.459], [1.265, 10.911, 8.637], [1.143, 0.964, 10.473], [9.684, 2.8, 1.421], [8.363, 6.728, 2.754], [8.186, 7.667, 5.493], [4.294, 2.994, 6.844], [0.682, 6.587, 2.79], [8.387, 10.586, 3.234], [6.113, 8.797, 2.1], [6.93, 9.865, 9.075], [9.772, 5.321, 4.746], [4.392, 5.948, 5.984], [0.332, 5.476, 9.041], [8.097, 1.283, 11.822], [10.268, 11.342, 5.158], [11.919, 7.899, 7.285], [10.683, 4.664, 11.401], [3.019, 4.461, 10.034], [6.341, 1.986, 5.277], [8.662, 1.568, 6.97], [5.946, 2.65, 0.65]]}}, "notes_on_the_results": {"why_null": "Values of youngs_modulus_gpa, bulk_modulus_gpa and shear_modulus_gpa that aren't known to be sound are left out."}, "run_times": ["r²SCAN response to a field in our DFT code, 8 runs (100 to 101 atoms): 42 to 52 s each on one H100.", "r²SCAN+rVV10 relaxation in our DFT code, 4 runs (100 to 101 atoms): 279 to 643 s each on 8 vCPUs (Intel Xeon).", "r²SCAN+rVV10 force constants in our DFT code, along moves proposed by the learned potential PET-MAD-S 1.6, 4 runs (100 to 101 atoms): 258 to 691 s each on 8 vCPUs (AMD EPYC, Intel Xeon)."]}